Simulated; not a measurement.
{"film": "amorphous MgAl₂O₄", "guest": "Y", "method": "Plane-wave PAW DFT in our DFT code, at Γ, in fixed periodic cells with one added atom of the guest. Many starts were proposed by a learned potential, and r²SCAN found every structure here, with a cutoff of 330 eV, coarse grids and a held total spin. Energies are single points at those structures, with a free spin and the program's search for lower electronic states, in r²SCAN, r²SCAN+rVV10 and PBEsol at 570 eV, and in HSE06 and DD-PBE0 at 510 eV. (The cutoffs are smooth, and the program's warnings quote their upper ends, 10% higher.) Another method may prefer another site, spin or path than r²SCAN's. DD-PBE0 is PBE0 with 1/ε∞ of exact exchange, here 0.36. A full shell with a wide gap was tested for a magnetic state only in r²SCAN. There is no spin–orbit coupling, and no thermal or zero-point term. A cell's highest filled and lowest empty Kohn–Sham levels are given where they lie at the guest, shifted for its images, which can put them outside the gap.", "cells": "The film is modelled by 6 periodic cells, with no surface, which were chosen from 8 for a low energy and a wide gap. First the learned potential PET-MAD-S 1.6 quenched them from the melt at a median rate of about 60 K/ps, with springs to keep hot anions from pairing. r²SCAN, in an earlier build of our DFT code, then aged each by keeping whichever of over 100 local disturbances lowered it, and r²SCAN+rVV10 relaxed it to zero stress. This record uses 2 of them.", "check_against_measurements": "We found no measured energy of solution or charge level to check these against. Ten ions' bonds in silica, two silicate glasses and As₂Se₃ were a mean of 3.7% from those in X-ray absorption, and mostly too long, which missed our mark of 3%. The measured ions have compensating charges nearby, which these lack, and six are in a glass of another composition.", "known_errors": "Cells scatter by a median 0.14 eV, and in 10 trials another seed's first search moved the stablest energy by a mean of 0.15 eV (each about 6% of a typical one), and at worst by 0.65 eV. In cells four times as large, 9 energies at charge +1 moved by a mean of 0.02 eV (about 1%), 16 at +2 by 0.10 eV (2%), and 10 at higher charges by 0.25 eV (5%), and at worst by 0.53 eV. About a tenth of charged sites have a potential that is centred away from the guest, and can be further off. VASP's r²SCAN, at the same structures, differed from 21 energies of solution by a mean of 0.04 eV (1.5%). A search twice as hard found a site over 0.1 eV lower for 16 of 81 charges, and ended that much higher for 3. Real films have rarer and deeper sites, and other defects, than a few small cells do, and their density may differ.", "film_alone": {"atoms_in_a_cell": {"Al": 30, "Mg": 15, "O": 60}, "density_g_per_cm3": 3.11, "r²SCAN_permittivity_at_Γ_as_a_median_of_three_cells": {"static": 8.49, "optical": 2.79}, "gap_at_Γ_eV": {"r²SCAN": 4.29, "r²SCAN+rVV10": 4.22, "PBEsol": 3.54, "HSE06": 5.33, "DD-PBE0": 7.17}}, "definitions": "An energy of solution is that of moving one atom from its own crystal (hcp Y, relaxed in each semilocal method on a dense mesh), or from the vacuum, to the lowest site found in a cell. Any electrons go to or from the middle of that method's gap. A real contact sets another Fermi level, and each eV higher adds the charge × 1 eV, so a negative energy needn't mean that the metal dissolves. A charge is the whole cell's, and needn't be the guest's oxidation state. Its images are corrected by Kumagai and Oba's scheme. Charges from 0 to +3 were tried. A learned potential relaxed over 100 starts in a cell, in its voids and its bonds, and at each charge r²SCAN relaxed the lowest few and some others. In cell 1 r²SCAN also started from low sites found there for Ir, Mo and Pt. In cell 2 r²SCAN also started from low sites found there for W, La and Ru. The guest replaces no atom, so a slow reaction with the film could end lower. A charge has values only if r²SCAN leaves no loose electron, hole or spin in the film in at least half of the cells, though the film's own bonds may take up or give a pair of electrons. A level under 0 or over the gap lies in a band. Two of the film's atoms count as bonded up to 0.33 Å over their covalent radii's sum, unless both are Si, Ge, B or P and they share two or more N, O or C neighbours. A bond is listed as broken or made only if their distance also changes by over 0.5 Å, and a metal's contacts with metals, Si or Ge aren't listed.", "stablest_charge_at_mid-gap": {"r²SCAN": "+3", "r²SCAN+rVV10": "+3", "PBEsol": "+3", "HSE06": "+3", "DD-PBE0": "+3"}, "its_mean_energy_of_solution_eV": {"from_its_crystal": {"r²SCAN": -3.24, "r²SCAN+rVV10": -3.57, "PBEsol": -3.54}, "from_the_free_atom": {"r²SCAN": -7.35, "r²SCAN+rVV10": -7.9, "PBEsol": -8.15, "HSE06": -7.95, "DD-PBE0": -8.6}}, "references'_moments_μB": {"the_free_atom": 1.0, "an_atom_of_its_crystal": {"r²SCAN": 0.7, "r²SCAN+rVV10": 0.6, "PBEsol": 0.0}}, "mean_charge_levels_over_the_valence_edge_eV": {"r²SCAN": {"+3/+1": 3.34}, "r²SCAN+rVV10": {"+3/+1": 3.32}, "PBEsol": {"+3/+1": 2.9}, "HSE06": {"+3/+1": 4.15}, "DD-PBE0": {"+3/+1": 5.28}}, "methods_agree_on": {"the_stablest_charge": true, "the_sign_from_its_crystal": true, "the_sign_from_the_free_atom": true}, "by_charge": {"+1": {"mean_from_its_crystal_eV": {"r²SCAN": -0.86, "r²SCAN+rVV10": -1.15, "PBEsol": -1.27}, "mean_from_the_free_atom_eV": {"r²SCAN": -4.97, "r²SCAN+rVV10": -5.49, "PBEsol": -5.88, "HSE06": -4.98, "DD-PBE0": -5.2}, "r²SCAN_lowest_sites": {"cell 1": {"from_its_crystal_eV": -0.62, "charge_correction_in_that_eV": 0.26, "film's_bonds_changed": {"broken": {"Al–O": 1, "Mg–O": 4}, "made": {"Al–O": 1, "Mg–O": 5}}, "neighbours_Å": "O 2.20, O 2.21, O 2.29, O 2.36, O 2.45, O 2.50, O 2.52", "guest's_Bader_charge_e": 2.25, "cell's_moment_μB": 0, "atoms_within_3.6_Å_of_the_guest_xyz": "O 2.03 0.67 -0.54; O -2.18 0.25 0.30; O 0.79 -0.57 2.07; O -0.93 -2.02 0.80; O -0.24 2.17 -1.11; O -0.62 -1.69 -1.73; O 0.69 1.95 1.44; Al 1.65 2.41 -0.15; Al -2.56 -1.43 0.65; Al 0.44 -2.38 1.92; Al 0.37 0.84 3.12; Mg -1.81 1.74 -2.23; Al 0.71 -1.90 -2.88; Mg -0.63 -3.42 -0.62; O 0.94 -0.23 -3.40; O 3.12 -1.57 0.58; Mg 2.32 0.95 -2.51"}, "cell 2": {"from_its_crystal_eV": -1.1, "charge_correction_in_that_eV": 0.32, "film's_bonds_changed": {"broken": {"Al–O": 4, "Mg–O": 1}, "made": {"Mg–O": 3}}, "neighbours_Å": "O 2.27, O 2.28, O 2.36, O 2.44, O 2.45, O 2.48, O 2.62, O 3.03, O 3.10", "cell's_moment_μB": 0, "atoms_within_3.6_Å_of_the_guest_xyz": "O 1.31 -0.04 1.85; O -1.27 0.55 -1.82; O 1.09 2.09 -0.17; O 2.22 -0.90 -0.50; O -0.75 1.37 1.89; O -0.07 -1.76 -1.74; O 0.48 -2.41 0.91; Al 2.06 -1.61 1.29; Mg 1.38 1.85 1.93; O -2.40 -0.93 1.59; O 1.37 0.73 -2.68; Al 0.22 -3.12 -0.67; Al -1.47 -1.07 -2.65; Al -1.61 0.15 2.83; Mg 1.70 -1.25 -2.48; Al 2.18 1.82 -1.62; Mg -3.47 -0.54 -0.04; Al -2.69 1.53 -1.80"}}}, "+3": {"mean_from_its_crystal_eV": {"r²SCAN": -3.24, "r²SCAN+rVV10": -3.57, "PBEsol": -3.54}, "mean_from_the_free_atom_eV": {"r²SCAN": -7.35, "r²SCAN+rVV10": -7.9, "PBEsol": -8.15, "HSE06": -7.95, "DD-PBE0": -8.6}, "r²SCAN_lowest_sites": {"cell 1": {"from_its_crystal_eV": -3.07, "charge_correction_in_that_eV": 1.86, "film's_bonds_changed": {"broken": {"Mg–O": 4}, "made": {"Mg–O": 3}}, "neighbours_Å": "O 2.15, O 2.15, O 2.23, O 2.32, O 2.36, O 2.74, O 2.83", "guest's_Bader_charge_e": 2.26, "cell's_moment_μB": 0, "atoms_within_3.6_Å_of_the_guest_xyz": "O -2.08 0.41 0.37; O 1.80 0.98 -0.68; O 0.66 -0.34 2.10; O -0.98 -1.93 0.84; O -0.74 -1.47 -1.70; O 0.72 2.28 1.34; O -0.49 2.53 -1.18; Al -2.58 -1.28 0.69; Al 1.19 2.67 -0.46; Al 0.42 -2.20 1.97; O 2.88 -1.21 0.59; Mg -0.64 -3.23 -0.64; Al 0.29 1.03 3.18; O 1.09 -3.17 0.52; Al 0.55 -1.68 -2.91; Al 3.38 0.56 0.17; O 0.81 0.01 -3.36; Al -2.96 1.90 0.60; Mg -2.12 1.95 -2.16"}, "cell 2": {"from_its_crystal_eV": -3.41, "charge_correction_in_that_eV": 2.07, "film's_bonds_changed": {"broken": {"Al–O": 2, "Mg–O": 8}, "made": {"Al–O": 3, "Mg–O": 5}}, "neighbours_Å": "O 2.27, O 2.28, O 2.38, O 2.48, O 2.53, O 2.53, O 2.64", "guest's_Bader_charge_e": 2.3, "cell's_moment_μB": 0, "atoms_within_3.6_Å_of_the_guest_xyz": "O 1.26 1.87 0.22; O 2.03 -1.02 0.25; O 1.13 0.40 -2.06; O -0.22 -2.10 -1.31; O -2.28 1.06 0.24; O -0.06 0.73 2.42; O -1.41 0.25 -2.21; Al 2.19 1.63 -1.39; Al -1.70 -1.51 -2.19; Al -2.61 1.30 -1.48; O 0.45 -2.97 1.36; Mg 1.91 1.52 2.24; Al 1.98 -2.21 1.54; Mg 1.32 -1.76 -2.63; Al 0.16 -3.52 -0.27; Al 0.01 0.65 -3.47; Mg -3.45 -0.68 0.59; Al -1.56 -0.14 3.22; O -3.00 -1.64 -1.06"}}}}, "charges_with_no_value": {"0": "In r²SCAN an electron lies in the film, away from the guest, in most or all of the cells.", "+2": "In r²SCAN an electron lies in the film, away from the guest, in most or all of the cells."}, "doubts": ["Some of these results are doubtful; see the notes after them."], "notes_on_the_results": {"doubts": ["At charge +1 in cell 1, in r²SCAN, r²SCAN+rVV10, PBEsol, HSE06 and DD-PBE0, an electron lies in the film, away from the guest."]}, "run_times": ["the guest's starting places, by geometry alone, 2 runs: 7 to 8 s each on 4 vCPUs (AMD EPYC 9755).", "relaxations with a learned potential, and not DFT, 16 runs (106 atoms): 5 to 25 s each on one shared H100.", "relaxations at each charge, in r²SCAN at the searches' cutoff, in our DFT code, 2 runs (106 atoms): 80 s each on one H100.", "relaxations at each charge, in r²SCAN at the searches' cutoff, in our DFT code, 5 runs (106 atoms): 55 to 247 s each on 4 vCPUs (AMD EPYC 9755).", "single points in r²SCAN, then r²SCAN+rVV10, then PBEsol, with the search for lower states, in our DFT code, 6 runs (105 to 106 atoms): 49 to 190 s each on 8 vCPUs (AMD EPYC, AMD EPYC 9755).", "single points in HSE06, then DD-PBE0, with the search for lower states, in our DFT code, 2 runs (105 atoms): 14 to 19 s each on one H200.", "relaxations of the film with the guest taken out, in r²SCAN at the searches' cutoff, in our DFT code, 2 runs (105 atoms): 163 to 230 s each on 4 vCPUs (AMD EPYC 9755).", "single points in r²SCAN, with the search for lower states, in our DFT code, 2 runs (105 atoms): 42 to 85 s each on 8 vCPUs (AMD EPYC 9755).", "single points in HSE06, then DD-PBE0, with the search for lower states, in our DFT code, 4 runs (106 atoms): 14 to 26 s each on one H100.", "the free atom in r²SCAN, in our DFT code (1 atoms): 145 s on 8 vCPUs (AMD EPYC).", "the free atom in r²SCAN+rVV10, in our DFT code (1 atoms): 207 s on 8 vCPUs (AMD EPYC).", "the free atom in PBEsol, in our DFT code (1 atoms): 84 s on 8 vCPUs (AMD EPYC).", "the free atom in HSE06, in our DFT code (1 atoms): 171 s on 8 vCPUs (AMD EPYC).", "the free atom in DD-PBE0, in our DFT code (1 atoms): 316 s on 8 vCPUs (Intel Xeon).", "the guest's own crystal, relaxed in r²SCAN, in our DFT code (2 atoms): 64 s on 8 vCPUs (AMD EPYC).", "the guest's own crystal, relaxed in r²SCAN+rVV10, in our DFT code (2 atoms): 63 s on 8 vCPUs (AMD EPYC).", "the guest's own crystal, relaxed in PBEsol, in our DFT code (2 atoms): 26 s on 8 vCPUs (AMD EPYC)."]}